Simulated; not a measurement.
{"formula": "Zr5Ni", "space_group": "Cm", "property": "Bader charges", "method": {"name": "r²SCAN, with Bader's analysis of the density", "program": "our DFT code", "known_error": "In our tests on over 100 crystals, our DFT code's and VASP's mean charges of an element differed by 0.01 e in the median, and by about 0.3 e at most, in perchlorates, where our DFT code's match a calculation with all the electrons."}, "notes": ["Sites are numbered by element in the order of the structure's list, and are given only where an element's atoms differ by 0.05 e or more.", "A Bader charge is not an oxidation state: in a salt it's usually smaller, and in an alloy it also counts how the atoms share the space.", "Our own script averages the atoms' charges, and gives any maximum of the density on a bond between two like atoms of a non-metal or metalloid to those atoms.", "Electrons between the atoms, as in an electride, count as an atom's unless the density has a maximum there."], "values": {"mean_charges_e": {"Zr": 0.34, "Ni": -1.68}, "charges_of_unlike_sites_e": {"Zr1": 0.1, "Zr2": 0.54, "Zr3": 0.38, "Zr4": 0.44, "Zr5": 0.22}, "mean_basin_volumes_Å3": {"Zr": 21.2, "Ni": 20.5}}, "structure": {"cell": {"a": 10.846, "b": 3.216, "c": 7.661, "beta": 108.48}, "sites": [["Zr", "2a", 0, 0, 0], ["Zr", "2a", 0.0416, 0, 0.413], ["Zr", "2a", 0.2973, 0, 0.1538], ["Zr", "2a", 0.3703, 0, 0.6323], ["Zr", "2a", 0.6733, 0, 0.7791], ["Ni", "2a", 0.7271, 0, 0.3775]], "relaxed_in": "r²SCAN", "starting_structure": "a calculated one from the Alexandria database"}, "ground_state": {"method": "r²SCAN", "program": "our DFT code", "energy_above_hull_meV_per_atom": 64, "magnetic_order": "none"}, "run_times": {"this_property": ["Our DFT code, r²SCAN single point with Bader charges (6 atoms, 768 k-points): 42 s on 4 vCPUs (AMD EPYC)."]}}